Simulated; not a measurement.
{"material": "GdSi on AlP(001)", "family": "semiconductors under one contact", "design": {"semiconductor": "AlP", "face": "(001)", "contact": "GdSi"}, "name": "GdSi on AlP(001)", "semiconductor": "AlP", "semiconductor_face": "(001)", "contact": "GdSi", "contact_structure": "FeB type", "contact_space_group": "Pnma", "spin": "none, so any magnetic order is left out", "terminating_element": null, "segregated_element": null, "method": "Periodic cells of alternating semiconductor and contact, each with two interfaces and its own orientation of the contact, which takes the strain. The learned potential PET-MAD chose each cell's endings and arrangement. Our DFT code then relaxed all but the semiconductor's middle in r²SCAN (PAW, 480 eV). A barrier joins r²SCAN's Fermi level to the bulk's HSE06 band edges through the electrostatic potential in that middle, with spin–orbit coupling in the valence edge. It and the interface energy are means of the cell's two interfaces. The interface energy is against the bulk semiconductor and the strained contact, whose strain energy is the learned potential's, at the chemical potentials given, which are in the middle of any range that is left free, and against the pure element for any added atoms. That with no reservoir has each cell at the potentials that favour it least, of those that the two crystals allow. A relaxation has settled once its forces are under 0.12 eV/Å and the next step promises under 0.03 eV, or once they are under 0.35 eV/Å and two steps have gained under 0.03 eV.", "check_against_measurements": {"summary": "The calculated electron barriers were compared with 84 published values, for cleanly laid metals and a few silicides on 16 semiconductors, and their difference between two semiconductors under one contact was 0.42 eV off (root mean square), or 0.38 eV without two partly finished cases. Diamond, SiC, GaN and ZnO were then set aside, as their barriers had been 0.6 to 1.2 eV off in separate checks of changing the contact, and on the other eleven it was 0.30 eV off, against 0.58 eV for predicting none, with barriers that were 0.16 eV too low on average, and nearly 0.4 eV on ZnS, ZnTe and CdTe. The difference between two contacts on one III–V crystal was worse than predicting none, and so was that between two nitrides or other such compounds on Si or Ge. On Ge, counting a later comparison, six of the seven contacts that were calculated under 0.35 eV measure 0.49 to 0.60. The ordered alloys, InAs, GaSb, AlSb, AlP, BP, BAs, BeTe, CdSe, the polar faces of CdS, compound contacts on any of these but Si and Ge, hole barriers, interface energies and the effect of changing the face are unchecked.", "properties": {"electron barrier": {"bar": "missed, with an error in a change of 0.42 eV, against a bar of 0.40 and 1.50 for predicting no change, once two partly finished cases are counted", "least_change_taken_as_resolved": "0.45 eV"}}, "failed": {"a barrier's change between two contacts on one III–V crystal": "an error in a change of 0.22 eV, against a bar of 0.40 and 0.17 for predicting no change", "a barrier's change between two nitrides or other such compounds on Si or Ge": "an error in a change of 0.36 eV, against a bar of 0.40 and 0.26 for predicting no change"}}, "notes": ["the 4f electrons of Gd are held in the core, as for a trivalent atom", "every interface is clean and at 0 K; the search lets the outer 3 to 4 Å of each crystal mix, which for a reactive metal can take up most or all of the contact, as that may be only 11 Å thick", "the search is short and can miss the lowest arrangement, and the barriers have no image lowering or band bending", "the k-mesh is shifted to leave out the zone's centre, so states at a band's very edge aren't sampled; a negative barrier means that the Fermi level lies in the band, and its size is rough", "VASP supplied the band edges' small steps from the k-mesh to the true extrema, and the spin–orbit shift", "the learned potential was given Y in place of Gd"], "caution": "Some of these results are doubtful; see the notes after them.", "electron_barrier_eV": 0.25, "hole_barrier_eV": 2.01, "hse06_band_gap_eV": 2.26, "interface_energy_J_per_m2": -0.03, "interface_energy_with_no_reservoir_J_per_m2": 1.0, "values_are": "means over the cells", "cells_without_a_result": 0, "barrier_standard_error_eV": 0.24, "barrier_standard_error_is": "from the difference between a cell's two interfaces", "chemical_potentials_against_the_elements_eV": {"Al": -0.75, "P": -0.75, "Gd": -0.91, "Si": -0.91}, "cells": [{"contact_face": "(100)", "contact_strains_percent": [0.8, 0.2], "area_angstrom2": 89.8, "formula": "Al48Gd40P54Si32", "electron_barrier_eV": 0.32, "hole_barrier_eV": 1.94, "interface_energy_J_per_m2": -0.08, "rough_electron_barriers_at_the_semiconductors_upper_and_lower_faces_from_the_field_in_its_middle_eV": [0.18, 0.46], "k_mesh": [4, 2, 1], "largest_force_eV_per_angstrom": 0.022, "relaxation_settled": true, "thickest_mixed_layer_angstrom": 0.0, "contact_atoms": 72, "contact_atoms_over_3.6_angstrom_from_the_semiconductors": 56, "structure_from_the_learned_potential": {"lattice_angstrom": [[7.738, 0.0, 0.0], [0.0, 11.608, 0.0], [1.933, -0.973, 41.484]], "species": ["Si", "Si", "Si", "Si", "Si", "Si", "Si", "Si", "Gd", "Gd", "Gd", "Gd", "Gd", "Gd", "Gd", "Gd", "P", "P", "P", "P", "P", "P", "Al", "Al", "Al", "Al", "Al", "Al", "P", "P", "P", "P", "P", "P", "Al", "Al", "Al", "Al", "Al", "Al", "P", "P", "P", "P", "P", "P", "Al", "Al", "Al", "Al", "Al", "Al", "P", "P", "P", "P", "P", "P", "Al", "Al", "Al", "Al", "Al", "Al", "P", "P", "P", "P", "P", "P", "Al", "Al", "Al", "Al", "Al", "Al", "P", "P", "P", "P", "P", "P", "Al", "Al", "Al", "Al", "Al", "Al", "P", "P", "P", "P", "P", "P", "Al", "Al", "Al", "Al", "Al", "Al", "P", "P", "P", "P", "P", "P", "Al", "Al", "Al", "Al", "Al", "Al", "P", "P", "P", "P", "P", "P", "Gd", "Gd", "Gd", "Gd", "Gd", "Gd", "Gd", "Gd", "Si", "Si", "Si", "Si", "Si", "Si", "Si", "Si", "Gd", "Gd", "Gd", "Gd", "Gd", "Gd", "Gd", "Gd", "Si", "Si", "Si", "Si", "Si", "Si", "Si", "Si", "Gd", "Gd", "Gd", "Gd", "Gd", "Gd", "Gd", "Gd", "Si", "Si", "Si", "Si", "Si", "Si", "Si", "Si", "Gd", "Gd", "Gd", "Gd", "Gd", "Gd", "Gd", "Gd"], "cartesian_positions_angstrom": [[5.805, 11.268, -14.588], [1.936, 11.268, -14.588], [5.807, 5.345, -14.238], [1.938, 5.345, -14.238], [0.001, 6.868, -13.875], [3.87, 6.868, -13.875], [3.872, 1.018, -13.82], [0.002, 1.018, -13.82], [3.871, 9.672, -13.228], [0.002, 9.672, -13.228], [3.874, 3.91, -12.473], [0.004, 3.91, -12.472], [1.934, 7.284, -11.58], [5.803, 7.284, -11.58], [5.802, 0.382, -11.54], [1.933, 0.382, -11.54], [3.873, 9.677, -10.501], [0.004, 9.677, -10.501], [-0.001, 2.024, -10.294], [3.868, 2.025, -10.294], [3.868, 5.711, -10.277], [-0.002, 5.711, -10.277], [1.938, 9.67, -8.97], [5.807, 9.67, -8.97], [5.803, 2.013, -8.857], [1.933, 2.013, -8.857], [1.933, 5.732, -8.849], [5.802, 5.732, -8.849], [1.935, -0.004, -7.575], [5.805, -0.004, -7.576], [5.806, 7.745, -7.567], [1.935, 7.746, -7.567], [1.933, 3.869, -7.449], [5.802, 3.869, -7.449], [3.87, -0.007, -6.17], [3.868, 3.869, -6.107], [3.87, 7.747, -6.164], [0.001, -0.007, -6.169], [-0.002, 3.869, -6.107], [0.001, 7.747, -6.164], [3.869, 1.935, -4.788], [3.869, 5.804, -4.788], [3.869, 9.673, -4.788], [0.0, 1.935, -4.788], [0.0, 5.804, -4.788], [0.0, 9.673, -4.788], [5.804, 9.673, -3.42], [5.804, 1.935, -3.42], [5.804, 5.804, -3.42], [1.935, 9.673, -3.42], [1.935, 1.935, -3.42], [1.935, 5.804, -3.42], [5.804, 11.608, -2.052], [5.804, 3.869, -2.052], [5.804, 7.738, -2.052], [1.935, 11.608, -2.052], [1.935, 3.869, -2.052], [1.935, 7.738, -2.052], [0.0, 7.738, -0.684], [0.0, 0.0, -0.684], [0.0, 3.869, -0.684], [3.869, 7.738, -0.684], [3.869, 0.0, -0.684], [3.869, 3.869, -0.684], [0.0, 9.673, 0.684], [0.0, 1.935, 0.684], [0.0, 5.804, 0.684], [3.869, 9.673, 0.684], [3.869, 1.935, 0.684], [3.869, 5.804, 0.684], [1.935, 5.804, 2.052], [1.935, 9.673, 2.052], [1.935, 1.935, 2.052], [5.804, 5.804, 2.052], [5.804, 9.673, 2.052], [5.804, 1.935, 2.052], [1.935, 7.738, 3.42], [1.935, 11.608, 3.42], [1.935, 3.869, 3.42], [5.804, 7.738, 3.42], [5.804, 11.608, 3.42], [5.804, 3.869, 3.42], [3.869, 3.869, 4.788], [3.869, 7.738, 4.788], [3.869, 0.0, 4.788], [7.738, 3.869, 4.788], [7.738, 7.738, 4.788], [7.738, 0.0, 4.788], [3.869, 5.803, 6.165], [3.868, 9.664, 6.168], [3.868, 1.944, 6.173], [7.738, 5.803, 6.165], [7.738, 9.664, 6.168], [7.738, 1.944, 6.173], [1.934, 5.801, 7.515], [5.804, 5.801, 7.515], [5.803, 9.677, 7.523], [1.934, 9.676, 7.523], [1.934, 1.93, 7.532], [5.803, 1.93, 7.532], [5.804, 11.603, 8.886], [1.935, 11.603, 8.886], [5.803, 7.72, 8.916], [1.934, 7.72, 8.916], [1.934, 3.888, 8.926], [5.803, 3.888, 8.926], [7.739, 11.595, 10.241], [3.87, 11.595, 10.242], [3.869, 7.72, 10.274], [-0.0, 7.72, 10.274], [-0.0, 3.902, 10.287], [3.869, 3.902, 10.287], [3.865, 1.898, 11.651], [7.734, 1.898, 11.651], [3.861, 9.698, 11.667], [7.73, 9.698, 11.667], [7.733, 5.814, 11.863], [3.864, 5.814, 11.863], [5.798, 8.153, 12.933], [1.929, 8.153, 12.933], [5.8, 3.369, 12.973], [1.931, 3.368, 12.973], [3.87, 0.043, 13.832], [0.001, 0.043, 13.832], [3.868, 5.799, 14.581], [7.737, 5.799, 14.581], [7.737, 8.755, 15.192], [3.868, 8.755, 15.192], [3.869, 2.991, 15.24], [7.738, 2.99, 15.24], [1.936, 1.458, 15.602], [5.805, 1.458, 15.602], [1.933, 7.38, 15.952], [5.802, 7.38, 15.952], [1.934, 4.427, 17.024], [1.932, 10.31, 16.825], [5.803, 4.427, 17.024], [5.802, 10.31, 16.825], [3.867, 7.369, 18.107], [3.868, 1.552, 17.986], [7.736, 7.369, 18.107], [7.737, 1.552, 17.986], [3.87, 4.392, 19.213], [3.87, 10.235, 19.096], [7.739, 4.392, 19.213], [7.739, 10.235, 19.096], [1.934, 5.857, 19.802], [1.934, 0.077, 19.72], [5.803, 5.857, 19.802], [5.803, 0.077, 19.72], [1.933, 2.895, 20.874], [1.933, 8.732, 20.834], [5.803, 2.895, 20.874], [5.802, 8.732, 20.834], [3.868, 5.799, 22.026], [3.867, 0.027, 21.98], [7.737, 5.799, 22.026], [7.737, 0.027, 21.98], [3.868, 2.97, 23.136], [3.868, 8.778, 23.048], [7.738, 2.97, 23.136], [7.738, 8.778, 23.048], [1.934, 7.313, 23.647], [1.934, 1.517, 23.744], [5.803, 7.313, 23.647], [5.804, 1.517, 23.744], [1.933, 4.453, 24.871], [1.934, 10.279, 24.743], [5.802, 4.453, 24.871], [5.803, 10.279, 24.743], [3.867, 7.336, 25.83], [3.868, 1.606, 26.022], [7.736, 7.336, 25.83], [7.737, 1.606, 26.022]]}, "structure_relaxed_in_r2scan": {"lattice_angstrom": [[7.738, 0.0, 0.0], [0.0, 11.608, 0.0], [1.929, -0.974, 41.676]], "species": ["Si", "Si", "Si", "Si", "Si", "Si", "Si", "Si", "Gd", "Gd", "Gd", "Gd", "Gd", "Gd", "Gd", "Gd", "P", "P", "P", "P", "P", "P", "Al", "Al", "Al", "Al", "Al", "Al", "P", "P", "P", "P", "P", "P", "Al", "Al", "Al", "Al", "Al", "Al", "P", "P", "P", "P", "P", "P", "Al", "Al", "Al", "Al", "Al", "Al", "P", "P", "P", "P", "P", "P", "Al", "Al", "Al", "Al", "Al", "Al", "P", "P", "P", "P", "P", "P", "Al", "Al", "Al", "Al", "Al", "Al", "P", "P", "P", "P", "P", "P", "Al", "Al", "Al", "Al", "Al", "Al", "P", "P", "P", "P", "P", "P", "Al", "Al", "Al", "Al", "Al", "Al", "P", "P", "P", "P", "P", "P", "Al", "Al", "Al", "Al", "Al", "Al", "P", "P", "P", "P", "P", "P", "Gd", "Gd", "Gd", "Gd", "Gd", "Gd", "Gd", "Gd", "Si", "Si", "Si", "Si", "Si", "Si", "Si", "Si", "Gd", "Gd", "Gd", "Gd", "Gd", "Gd", "Gd", "Gd", "Si", "Si", "Si", "Si", "Si", "Si", "Si", "Si", "Gd", "Gd", "Gd", "Gd", "Gd", "Gd", "Gd", "Gd", "Si", "Si", "Si", "Si", "Si", "Si", "Si", "Si", "Gd", "Gd", "Gd", "Gd", "Gd", "Gd", "Gd", "Gd"], "cartesian_positions_angstrom": [[5.808, 11.268, -14.663], [1.939, 11.268, -14.663], [5.809, 5.333, -14.287], [1.939, 5.333, -14.287], [0.005, 6.837, -13.913], [3.874, 6.837, -13.913], [3.874, 1.009, -13.85], [0.004, 1.009, -13.85], [3.874, 9.658, -13.276], [0.004, 9.658, -13.276], [3.874, 3.892, -12.481], [0.005, 3.892, -12.481], [1.939, 7.39, -11.59], [5.808, 7.39, -11.59], [5.808, 0.287, -11.559], [1.939, 0.287, -11.559], [3.873, 9.652, -10.492], [0.004, 9.652, -10.492], [0.003, 2.009, -10.289], [3.872, 2.009, -10.289], [3.873, 5.721, -10.28], [0.004, 5.721, -10.28], [1.938, 9.667, -8.955], [5.807, 9.667, -8.955], [5.807, 2.012, -8.875], [1.938, 2.012, -8.875], [1.938, 5.738, -8.868], [5.807, 5.738, -8.868], [1.936, 0.002, -7.57], [5.806, 0.002, -7.57], [5.806, 7.738, -7.558], [1.937, 7.738, -7.558], [1.937, 3.872, -7.458], [5.806, 3.872, -7.458], [3.871, -0.005, -6.183], [3.871, 3.87, -6.124], [3.871, 7.744, -6.176], [0.002, -0.005, -6.183], [0.002, 3.87, -6.124], [0.002, 7.744, -6.176], [3.869, 1.935, -4.788], [3.869, 5.804, -4.788], [3.869, 9.673, -4.788], [0.0, 1.935, -4.788], [0.0, 5.804, -4.788], [0.0, 9.673, -4.788], [5.804, 9.673, -3.42], [5.804, 1.935, -3.42], [5.804, 5.804, -3.42], [1.935, 9.673, -3.42], [1.935, 1.935, -3.42], [1.935, 5.804, -3.42], [5.804, 11.608, -2.052], [5.804, 3.869, -2.052], [5.804, 7.738, -2.052], [1.935, 11.608, -2.052], [1.935, 3.869, -2.052], [1.935, 7.738, -2.052], [0.0, 7.738, -0.684], [0.0, 0.0, -0.684], [0.0, 3.869, -0.684], [3.869, 7.738, -0.684], [3.869, 0.0, -0.684], [3.869, 3.869, -0.684], [0.0, 9.673, 0.684], [0.0, 1.935, 0.684], [0.0, 5.804, 0.684], [3.869, 9.673, 0.684], [3.869, 1.935, 0.684], [3.869, 5.804, 0.684], [1.935, 5.804, 2.052], [1.935, 9.673, 2.052], [1.935, 1.935, 2.052], [5.804, 5.804, 2.052], [5.804, 9.673, 2.052], [5.804, 1.935, 2.052], [1.935, 7.738, 3.42], [1.935, 11.608, 3.42], [1.935, 3.869, 3.42], [5.804, 7.738, 3.42], [5.804, 11.608, 3.42], [5.804, 3.869, 3.42], [3.869, 3.869, 4.788], [3.869, 7.738, 4.788], [3.869, 0.0, 4.788], [7.738, 3.869, 4.788], [7.738, 7.738, 4.788], [7.738, 0.0, 4.788], [3.869, 5.804, 6.156], [3.869, 9.667, 6.16], [3.869, 1.941, 6.16], [7.738, 5.804, 6.156], [7.738, 9.667, 6.16], [7.738, 1.941, 6.16], [1.934, 5.804, 7.514], [5.803, 5.804, 7.514], [5.803, 9.686, 7.526], [1.934, 9.686, 7.527], [1.934, 1.928, 7.526], [5.803, 1.928, 7.526], [5.803, 11.611, 8.881], [1.934, 11.611, 8.881], [5.803, 7.727, 8.895], [1.934, 7.727, 8.895], [1.934, 3.884, 8.896], [5.803, 3.884, 8.896], [7.738, 11.608, 10.244], [3.869, 11.608, 10.244], [3.869, 7.739, 10.252], [-0.001, 7.739, 10.252], [-0.0, 3.876, 10.254], [3.869, 3.876, 10.254], [3.868, 1.912, 11.637], [7.738, 1.912, 11.637], [3.868, 9.703, 11.641], [7.738, 9.703, 11.641], [7.738, 5.806, 11.809], [3.869, 5.806, 11.809], [5.803, 8.111, 12.918], [1.934, 8.111, 12.918], [5.803, 3.46, 12.956], [1.934, 3.46, 12.956], [3.868, 0.026, 13.839], [-0.001, 0.026, 13.839], [3.868, 5.794, 14.572], [7.738, 5.794, 14.572], [7.738, 8.745, 15.187], [3.868, 8.745, 15.187], [3.868, 2.997, 15.241], [7.738, 2.997, 15.241], [1.934, 1.474, 15.597], [5.803, 1.474, 15.597], [1.934, 7.376, 15.972], [5.803, 7.376, 15.972], [1.934, 4.421, 17.045], [1.934, 10.313, 16.843], [5.803, 4.421, 17.045], [5.803, 10.313, 16.843], [3.868, 7.388, 18.142], [3.868, 1.549, 17.988], [7.737, 7.388, 18.142], [7.737, 1.549, 17.988], [3.868, 4.396, 19.254], [3.868, 10.244, 19.143], [7.737, 4.396, 19.254], [7.737, 10.244, 19.143], [1.934, 5.861, 19.837], [1.934, 0.094, 19.749], [5.803, 5.861, 19.837], [5.803, 0.094, 19.749], [1.934, 2.898, 20.94], [1.933, 8.73, 20.893], [5.803, 2.898, 20.94], [5.803, 8.73, 20.893], [3.868, 5.796, 22.091], [3.868, 0.023, 22.022], [7.737, 5.796, 22.091], [7.737, 0.023, 22.022], [3.868, 2.973, 23.218], [3.868, 8.78, 23.141], [7.737, 2.973, 23.218], [7.737, 8.78, 23.141], [1.933, 7.315, 23.732], [1.933, 1.527, 23.826], [5.803, 7.315, 23.732], [5.803, 1.527, 23.826], [1.933, 4.452, 24.99], [1.933, 10.294, 24.82], [5.803, 4.452, 24.99], [5.803, 10.294, 24.82], [3.868, 7.319, 25.94], [3.868, 1.605, 26.134], [7.737, 7.319, 25.939], [7.737, 1.605, 26.134]]}}, {"contact_face": "(001)", "contact_strains_percent": [0.2, -3.3], "area_angstrom2": 59.9, "formula": "Al32Gd24P36Si19", "electron_barrier_eV": 0.18, "hole_barrier_eV": 2.08, "interface_energy_J_per_m2": 0.02, "rough_electron_barriers_at_the_semiconductors_upper_and_lower_faces_from_the_field_in_its_middle_eV": [0.65, -0.29], "k_mesh": [4, 4, 1], "largest_force_eV_per_angstrom": 0.079, "relaxation_settled": true, "thickest_mixed_layer_angstrom": 0.5, "contact_atoms": 43, "contact_atoms_over_3.6_angstrom_from_the_semiconductors": 28, "structure_from_the_learned_potential": {"lattice_angstrom": [[7.738, 0.0, 0.0], [0.0, 7.738, 0.0], [1.918, -3.759, 38.886]], "species": ["Gd", "Gd", "Si", "Si", "Si", "Si", "Gd", "Gd", "Si", "Si", "Gd", "Gd", "Gd", "Gd", "P", "P", "P", "P", "Al", "Al", "Al", "Al", "P", "P", "P", "P", "Al", "Al", "Al", "Al", "P", "P", "P", "P", "Al", "Al", "Al", "Al", "P", "P", "P", "P", "Al", "Al", "Al", "Al", "P", "P", "P", "P", "Al", "Al", "Al", "Al", "P", "P", "P", "P", "Al", "Al", "Al", "Al", "P", "P", "P", "P", "Al", "Al", "Al", "Al", "P", "P", "P", "P", "Al", "Al", "Al", "Al", "P", "Gd", "Gd", "P", "P", "P", "Gd", "Gd", "Si", "Si", "Si", "Gd", "Gd", "Si", "Si", "Gd", "Gd", "Gd", "Gd", "Si", "Si", "Si", "Si", "Gd", "Gd", "Gd", "Gd", "Si", "Si", "Si", "Si", "Gd", "Gd"], "cartesian_positions_angstrom": [[7.744, 1.158, -15.204], [3.874, 1.158, -15.204], [5.808, 6.754, -15.05], [1.939, 6.754, -15.051], [1.941, 2.904, -13.867], [5.811, 2.903, -13.866], [7.743, 5.09, -13.586], [3.874, 5.09, -13.586], [3.875, 2.287, -12.548], [7.745, 2.287, -12.548], [1.937, 7.826, -12.042], [5.806, 7.826, -12.042], [1.937, 3.785, -10.973], [5.807, 3.785, -10.972], [7.742, 5.922, -10.614], [3.873, 5.922, -10.614], [-0.001, 1.772, -10.151], [3.868, 1.772, -10.151], [5.807, 5.998, -9.022], [1.938, 5.998, -9.022], [5.803, 1.825, -8.721], [1.934, 1.825, -8.721], [5.807, 3.948, -7.654], [1.936, 3.948, -7.654], [1.93, 7.678, -7.415], [5.8, 7.678, -7.415], [3.872, 3.895, -6.204], [3.865, -0.017, -6.077], [0.002, 3.895, -6.203], [-0.004, -0.017, -6.077], [3.869, 5.804, -4.788], [3.869, 1.935, -4.788], [0.0, 5.804, -4.788], [0.0, 1.935, -4.788], [5.804, 1.935, -3.42], [5.804, 5.804, -3.42], [1.935, 1.935, -3.42], [1.935, 5.804, -3.42], [5.804, 3.869, -2.052], [5.804, 0.0, -2.052], [1.935, 3.869, -2.052], [1.935, 0.0, -2.052], [0.0, 0.0, -0.684], [0.0, 3.869, -0.684], [3.869, 0.0, -0.684], [3.869, 3.869, -0.684], [0.0, 1.935, 0.684], [0.0, 5.804, 0.684], [3.869, 1.935, 0.684], [3.869, 5.804, 0.684], [1.935, 5.804, 2.052], [1.935, 1.935, 2.052], [5.804, 5.804, 2.052], [5.804, 1.935, 2.052], [1.935, 0.0, 3.42], [1.935, 3.869, 3.42], [5.804, 0.0, 3.42], [5.804, 3.869, 3.42], [3.869, 3.869, 4.788], [3.869, 0.0, 4.788], [7.738, 3.869, 4.788], [7.738, 0.0, 4.788], [3.87, 5.775, 6.15], [3.868, 1.966, 6.166], [7.739, 5.776, 6.162], [7.736, 1.962, 6.186], [1.942, 5.75, 7.508], [5.799, 5.75, 7.51], [1.947, 1.974, 7.553], [5.788, 1.973, 7.556], [1.983, 7.689, 8.779], [5.755, 7.688, 8.783], [1.951, 3.924, 9.069], [5.779, 3.924, 9.071], [0.001, 0.581, 9.829], [3.867, 0.444, 10.122], [7.737, 3.064, 10.151], [3.866, 2.985, 10.191], [7.717, 7.274, 11.956], [5.78, 5.225, 12.11], [1.93, 5.228, 12.109], [3.856, 7.263, 12.288], [7.725, 3.213, 12.556], [3.854, 3.241, 12.586], [1.917, 1.249, 13.426], [5.794, 1.249, 13.426], [7.73, 6.803, 14.114], [5.74, 6.233, 15.163], [1.976, 6.232, 15.167], [7.729, 4.07, 15.167], [3.861, 4.065, 15.172], [1.936, 2.352, 16.54], [5.782, 2.352, 16.541], [3.86, 0.164, 16.618], [7.729, 0.194, 16.659], [5.792, 5.168, 17.982], [1.926, 5.168, 17.982], [7.728, 2.972, 18.006], [3.859, 2.956, 18.004], [7.729, 6.838, 19.45], [3.86, 6.846, 19.437], [5.793, 1.304, 19.5], [1.925, 1.304, 19.5], [7.729, 4.027, 20.847], [3.86, 4.025, 20.848], [5.791, 6.237, 20.876], [1.926, 6.237, 20.876], [5.794, 2.375, 22.372], [1.923, 2.375, 22.372], [7.729, 0.192, 22.337], [3.86, 0.194, 22.334]]}, "structure_relaxed_in_r2scan": {"lattice_angstrom": [[7.738, 0.0, 0.0], [0.0, 7.738, 0.0], [1.92, -3.739, 38.935]], "species": ["Gd", "Gd", "Si", "Si", "Si", "Si", "Gd", "Gd", "Si", "Si", "Gd", "Gd", "Gd", "Gd", "P", "P", "P", "P", "Al", "Al", "Al", "Al", "P", "P", "P", "P", "Al", "Al", "Al", "Al", "P", "P", "P", "P", "Al", "Al", "Al", "Al", "P", "P", "P", "P", "Al", "Al", "Al", "Al", "P", "P", "P", "P", "Al", "Al", "Al", "Al", "P", "P", "P", "P", "Al", "Al", "Al", "Al", "P", "P", "P", "P", "Al", "Al", "Al", "Al", "P", "P", "P", "P", "Al", "Al", "Al", "Al", "P", "Gd", "Gd", "P", "P", "P", "Gd", "Gd", "Si", "Si", "Si", "Gd", "Gd", "Si", "Si", "Gd", "Gd", "Gd", "Gd", "Si", "Si", "Si", "Si", "Gd", "Gd", "Gd", "Gd", "Si", "Si", "Si", "Si", "Gd", "Gd"], "cartesian_positions_angstrom": [[7.742, 1.099, -15.115], [3.871, 1.099, -15.115], [5.807, 6.659, -15.017], [1.937, 6.663, -15.004], [1.938, 2.85, -13.767], [5.807, 2.846, -13.764], [7.74, 5.062, -13.494], [3.873, 5.062, -13.494], [3.873, 2.271, -12.455], [7.741, 2.271, -12.455], [1.937, 7.837, -12.049], [5.806, 7.838, -12.049], [1.937, 3.773, -10.908], [5.806, 3.773, -10.906], [7.74, 5.924, -10.589], [3.872, 5.924, -10.589], [0.002, 1.687, -10.205], [3.87, 1.687, -10.205], [5.805, 6.028, -9.046], [1.936, 6.027, -9.045], [5.805, 1.828, -8.754], [1.936, 1.831, -8.753], [5.804, 3.956, -7.662], [1.935, 3.958, -7.66], [1.935, 7.697, -7.422], [5.804, 7.696, -7.422], [3.87, 3.89, -6.236], [3.869, -0.01, -6.09], [0.0, 3.89, -6.236], [0.001, -0.01, -6.09], [3.869, 5.804, -4.788], [3.869, 1.935, -4.788], [0.0, 5.804, -4.788], [0.0, 1.935, -4.788], [5.804, 1.935, -3.42], [5.804, 5.804, -3.42], [1.935, 1.935, -3.42], [1.935, 5.804, -3.42], [5.804, 3.869, -2.052], [5.804, 0.0, -2.052], [1.935, 3.869, -2.052], [1.935, 0.0, -2.052], [0.0, 0.0, -0.684], [0.0, 3.869, -0.684], [3.869, 0.0, -0.684], [3.869, 3.869, -0.684], [0.0, 1.935, 0.684], [0.0, 5.804, 0.684], [3.869, 1.935, 0.684], [3.869, 5.804, 0.684], [1.935, 5.804, 2.052], [1.935, 1.935, 2.052], [5.804, 5.804, 2.052], [5.804, 1.935, 2.052], [1.935, 0.0, 3.42], [1.935, 3.869, 3.42], [5.804, 0.0, 3.42], [5.804, 3.869, 3.42], [3.869, 3.869, 4.788], [3.869, 0.0, 4.788], [7.738, 3.869, 4.788], [7.738, 0.0, 4.788], [3.867, 5.775, 6.142], [3.867, 1.965, 6.156], [7.736, 5.777, 6.151], [7.736, 1.964, 6.168], [1.936, 5.755, 7.51], [5.797, 5.755, 7.51], [1.941, 1.987, 7.55], [5.792, 1.987, 7.55], [1.968, 7.703, 8.755], [5.765, 7.703, 8.756], [1.946, 3.929, 9.054], [5.783, 3.929, 9.053], [-0.002, 0.562, 9.848], [3.866, 0.452, 10.074], [7.733, 3.072, 10.16], [3.864, 3.012, 10.188], [7.727, 7.325, 11.982], [5.792, 5.277, 12.101], [1.927, 5.278, 12.1], [3.859, 7.299, 12.221], [7.728, 3.222, 12.552], [3.859, 3.282, 12.565], [1.928, 1.243, 13.436], [5.79, 1.242, 13.435], [7.728, 6.784, 14.16], [5.7, 6.24, 15.165], [2.017, 6.24, 15.165], [7.727, 4.087, 15.196], [3.858, 4.04, 15.18], [1.928, 2.366, 16.576], [5.788, 2.366, 16.577], [3.858, 0.161, 16.673], [7.727, 0.167, 16.727], [5.783, 5.149, 18.0], [1.932, 5.149, 18.0], [7.727, 2.951, 18.07], [3.858, 2.932, 18.073], [7.727, 6.803, 19.521], [3.858, 6.814, 19.509], [5.797, 1.284, 19.558], [1.918, 1.284, 19.558], [7.727, 4.029, 20.946], [3.858, 4.023, 20.942], [5.793, 6.232, 20.956], [1.923, 6.232, 20.956], [5.789, 2.365, 22.443], [1.926, 2.365, 22.443], [7.727, 0.159, 22.437], [3.858, 0.16, 22.43]]}}], "notes_on_the_results": {"known_limit": "Where our DFT code holds a lanthanide's 4f shell in the core, it uses pslibrary's PAW files with an added f projector. That projector was set by agreement with VASP, so a repeat in VASP isn't wholly independent. ", "notes": ["in cells 1 and 2 the two interfaces together are rich in the semiconductor's anions, as the search could choose among a face's endings and add atoms; a real contact with fewer to draw on could have another barrier", "at electron barriers under 0.04 eV the Fermi level is inside r²SCAN's own conduction band, whose electrons may hold the barrier up", "a negative interface energy may mean that the two crystals gain by reacting, or may come from where a free chemical potential was put in its range. The barrier is that of the arrangements found, and another search could give a different one", "the search could add or remove atoms at the chemical potentials given, as if from a reservoir, and the interface energy includes what that gained; had the two crystals been their only source, with pure elements left over, the same cells would give 1.00 J/m², or less if those elements reacted in turn"]}, "run_times": ["structure search with the learned potential PET-MAD, 5 runs (111 to 174 atoms): 570 to 838 s each on 16 vCPUs (AMD EPYC).", "r²SCAN relaxation in our DFT code, 2 runs (111 to 174 atoms): 275 to 922 s each on 16 vCPUs (AMD EPYC, Intel Xeon).", "r²SCAN single point in our DFT code, 2 runs (111 to 174 atoms): 201 to 568 s each on 16 vCPUs (AMD EPYC)."]}